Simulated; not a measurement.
{"formula": "Zr3Zn5", "space_group": "Cmmm", "property": "electric field gradients and quadrupole couplings", "method": {"name": "r²SCAN", "program": "dft", "known_error": "In our tests on 74 crystals, 83 quadrupole couplings of various elements lay typically 10% from the measured ones, and within 25% four times in five, though small ones can be far off."}, "notes": ["The gradients are for atoms at rest. Vzz is the tensor's principal value of largest size. A coupling is the size of eQVzz/h, for the isotope's tabulated quadrupole moment Q (Stone, IAEA, INDC(NDS)-0833, 2021). A site's number counts its element's sites in the structure's order."], "caution": "Some of these results are doubtful; see the notes after them.", "values": {"sites": {"Zr1": {"Vzz_1e21_V_per_m2": 11.0, "asymmetry": 0.72, "isotope": "91Zr", "quadrupole_coupling_size_MHz": 47.0, "highest_NQR_line_MHz": 13.0}, "Zr2": {"Vzz_1e21_V_per_m2": -3.73, "asymmetry": 0.81, "isotope": "91Zr", "quadrupole_coupling_size_MHz": 15.9, "highest_NQR_line_MHz": 4.33}, "Zn1": {"Vzz_1e21_V_per_m2": -2.57, "asymmetry": 0.73, "Vzz_axis": "along c", "isotope": "67Zn", "quadrupole_coupling_size_MHz": 7.57, "highest_NQR_line_MHz": 2.09}, "Zn2": {"Vzz_1e21_V_per_m2": 3.17, "asymmetry": 0.5, "Vzz_axis": "towards a neighbouring Zn", "isotope": "67Zn", "quadrupole_coupling_size_MHz": 9.35, "highest_NQR_line_MHz": 2.69}, "Zn3": {"Vzz_1e21_V_per_m2": -3.93, "asymmetry": 0.86, "Vzz_axis": "along b", "isotope": "67Zn", "quadrupole_coupling_size_MHz": 11.6, "highest_NQR_line_MHz": 3.14}}}, "structure": {"cell": {"a": 6.708, "b": 9.176, "c": 4.525}, "sites": [["Zr", "2a", 0, 0, 0], ["Zr", "4j", 0, 0.2735, 0.5], ["Zn", "2b", 0.5, 0, 0], ["Zn", "4e", 0.25, 0.25, 0], ["Zn", "4h", 0.2301, 0, 0.5]], "relaxed_in": "r²SCAN", "starting_structure": "a calculated one from the Alexandria database"}, "ground_state": {"method": "r²SCAN", "program": "dft", "energy_above_hull_meV_per_atom": 106, "magnetic_order": "none"}, "notes_on_the_results": {"notes": ["At Zr1 and Zr2, a coarser mesh of k-points may change the gradient by up to a quarter, or by 0.04 × 10²¹ V/m² where it is small.", "Where the asymmetry is near 1, Vzz's sign and axis say little.", "The remaining notes are on the crystal's structure and ground state.", "Another structure of this formula, one from Alexandria in space group Cmcm, lies 60 meV per atom below the crystal."]}, "run_times": {"this_property": ["r²SCAN single point with electric field gradients, 2 runs (8 atoms): 10 s (1,344 k-points) and 50 s (2,808 k-points) on 16 vCPUs (Intel Xeon)."]}}